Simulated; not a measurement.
{"material": "amorphous SiO₂/largely crystalline HfO₂ with an oxide layer of 75% Tl and 25% Ti", "family": "dipole layers between amorphous silica and largely crystalline hafnia", "design": {"dopant": "Tl", "codopant": "Ti", "share": 25}, "added_cations_1e14_per_cm2": {"Ti": 1.81, "Tl": 5.44}, "method": "Learned potentials made this structure. NEP89 quenched the two films, and PET-MAD relaxed them, and then, with every mass set to 25 u, melted the middle of the stack at 5000 K, held it at 3200 K for 4.5 ps, cooled it to 1400 K in 9 ps and then to 100 K, and relaxed it. r²SCAN at 500 eV (PAW, Γ point, dipole correction) then relaxed it for up to 12 steps, towards 0.12 eV/Å. Atoms tagged 0 stayed where the potentials put them, and those tagged 2 moved as one body. The undoped stacks' and crystalline oxides' values were calculated beforehand in the DFT code, with the same PAW files. A threshold shift is the vacuum step of a blank, which is the same stack with a layer of HfO₂, less this stack's.", "check_against_measurements": "This method missed its check: for six elements, differences between mean shifts were 0.32 V off, where 0.25 was allowed and predicting no change gives 0.44. That supports a large change's direction, and not its size. The other quantities are unchecked. Measured with Ti alone, in other stacks: about +0.25 V for 1 nm of its oxide (Maeng et al., Applied Physics Letters 96, 082905, 2010). No measured shift was compared for Tl.", "limits": "There is no silicon channel, gate metal or fixed charge, and the layer was put at the interface by hand. The potentials have no explicit long-range electrostatics. PET-MAD's energies favour large dipoles more than r²SCAN's do, so it probably exaggerates differences between layers. The slab's free faces can set its gap. The melt's height is fixed by an assumed volume for each oxide, which the added thickness mostly repeats.", "note": "This is one small glass. Its step scatters from glass to glass by 0.6 to 1.2 V, depending on the layer, so only the mean of many is a prediction. A state's shares are as the DFT code divides it among the atoms, and another division would give other shares.", "zero_of_the_shifts": "The blank only adds HfO₂ to HfO₂, which should shift nothing, yet its vacuum step lies 0.26 ± 0.05 V from that of the stack with no layer, for an unknown cause. So the zero of these shifts is unsure by about that much, and those from the blank were mostly more negative than the measured ones.", "threshold_shift_of_all_cells_V": {"mean": -0.962, "standard_error": 0.072, "cells": 125, "mean_from_the_stack_with_no_layer": -0.69}, "r2SCAN": {"vacuum_step_hafnia_less_silica_eV": -0.275, "slab_gap_eV": 3.012, "highest_filled_state_shares": {"O": 0.6, "Si": 0.01, "Hf": 0.01, "Ti": 0.03, "Tl": 0.35}, "lowest_empty_state_shares": {"O": 0.27, "Si": 0.0, "Hf": 0.04, "Ti": 0.02, "Tl": 0.66}, "threshold_shift_V": -1.218, "largest_force_left_eV_per_angstrom": 1.95, "dopants": {"Ti": {"effective_coordination_number": 3.73, "oxygen_bond_angstrom": 1.83, "share_of_its_oxygens_on_Si": 0.0, "share_of_its_oxygens_on_Hf": 0.75}, "Tl": {"effective_coordination_number": 2.98, "oxygen_bond_angstrom": 2.589, "share_of_its_oxygens_on_Si": 0.4, "share_of_its_oxygens_on_Hf": 0.47}}, "Si_O_Si_bridges": 47, "oxygens_on_one_Si": 2, "O_O_bonds": 0}, "HSE06_on_that_structure": {"vacuum_step_hafnia_less_silica_eV": -0.303, "slab_gap_eV": 3.603}, "structure_from_the_learned_potentials": {"cell_angstrom": [10.5, 10.5, 29.0], "elements": "O Si Si O O Si Si O O Si O O Si O O O O O Si O O O O O O O O O Si O O Si O O O Si Si O O O Si O O O Si O O Si O O Si Si Si O Si O O O O Si O O Si Si Si O Si Si O O O O Hf Hf O Hf Hf O O O Hf Hf O O O O O O O O O O Hf O O O Hf Hf Hf O O O O O O Hf O Hf O O O O O O O O O Hf Hf Hf O O O Hf O O O Hf O O Hf Hf Hf O O Hf O O Hf O O Hf O Hf Ti O Tl O O O Tl O O Tl O Tl Ti Tl Tl", "tags": "100010111110100100110000101010101110111100001000010111000110101000100110121112112212122212122221121221112221121211222221211111121211212222111122111111111111111", "positions_angstrom": [[10.158, 0.065, 9.874], [2.773, 7.508, 6.016], [5.548, 6.995, 6.82], [3.584, 1.217, 7.761], [2.617, 1.59, 10.255], [3.217, 6.475, 8.526], [10.437, 5.032, 10.525], [10.153, 5.775, 16.326], [4.337, 10.142, 9.85], [4.5, 9.769, 11.442], [8.298, 2.517, 9.122], [2.497, 7.604, 7.616], [2.333, 1.329, 11.865], [8.548, 8.969, 5.858], [0.393, 4.509, 6.595], [10.22, 8.934, 12.021], [6.854, 7.806, 7.332], [10.115, 5.268, 8.958], [3.89, 1.137, 9.342], [3.541, 7.635, 14.352], [9.142, 8.653, 8.428], [6.147, 5.694, 6.059], [2.276, 0.732, 5.629], [8.913, 0.657, 7.395], [1.458, 4.517, 10.845], [10.33, 0.14, 5.251], [3.259, 10.492, 12.198], [8.212, 4.478, 7.302], [10.077, 10.453, 11.501], [4.796, 1.503, 5.479], [9.289, 4.012, 11.066], [2.027, 4.667, 6.548], [2.878, 6.603, 10.075], [8.606, 0.26, 12.088], [5.135, 2.138, 9.715], [0.05, 9.358, 8.849], [5.366, 3.731, 9.492], [2.677, 2.446, 12.922], [5.932, 10.432, 11.939], [1.899, 7.749, 12.285], [6.69, 4.342, 6.759], [7.545, 0.778, 5.135], [4.416, 7.71, 5.864], [2.776, 3.269, 6.139], [7.243, 0.632, 11.304], [5.593, 3.934, 7.901], [2.401, 5.958, 5.581], [9.656, 5.201, 7.41], [9.346, 6.672, 6.799], [7.285, 2.247, 11.528], [8.824, 0.057, 5.863], [2.925, 5.221, 10.946], [0.638, 7.82, 11.312], [0.899, 8.332, 9.784], [1.202, 10.078, 5.956], [2.55, 5.073, 8.037], [4.798, 6.534, 8.18], [10.3, 6.439, 11.3], [4.081, 4.366, 10.218], [6.364, 1.635, 5.892], [6.711, 4.32, 10.207], [6.475, 1.238, 7.474], [7.952, 3.31, 10.499], [3.366, 1.736, 6.246], [7.773, 1.135, 8.458], [0.888, 9.844, 7.547], [3.399, 7.36, 12.81], [8.456, 7.984, 7.124], [6.737, 3.186, 5.647], [3.458, 5.731, 12.393], [7.355, 0.214, 9.73], [1.851, 8.677, 5.363], [4.743, 3.108, 19.796], [4.632, 2.188, 23.439], [8.273, 1.749, 18.175], [8.168, 3.166, 19.735], [1.206, 8.355, 19.696], [2.88, 1.04, 23.863], [4.569, 9.829, 18.182], [6.383, 7.282, 20.037], [2.878, 10.106, 22.336], [6.384, 10.104, 22.334], [9.852, 4.602, 20.191], [4.631, 3.441, 21.858], [5.196, 3.174, 15.51], [6.383, 8.732, 23.804], [9.881, 8.73, 23.816], [8.142, 8.693, 21.853], [2.972, 1.575, 16.495], [2.879, 6.292, 23.865], [0.242, 3.121, 15.344], [4.631, 0.717, 22.049], [9.879, 4.851, 22.34], [8.131, 5.969, 22.045], [6.382, 1.039, 23.862], [2.876, 9.84, 20.173], [8.131, 8.409, 19.729], [4.631, 7.439, 23.436], [3.034, 5.832, 18.46], [1.123, 8.693, 21.853], [8.133, 3.443, 21.856], [9.908, 9.801, 20.241], [8.004, 7.03, 18.093], [4.78, 1.871, 18.113], [1.13, 0.72, 22.047], [2.878, 4.852, 22.343], [4.63, 5.966, 22.05], [1.073, 3.124, 19.765], [6.363, 4.58, 20.231], [6.382, 3.481, 23.811], [2.932, 2.07, 19.858], [8.133, 0.72, 22.044], [4.712, 6.962, 18.137], [1.034, 1.662, 18.297], [1.13, 3.442, 21.86], [2.877, 8.732, 23.804], [6.381, 6.291, 23.863], [8.133, 2.187, 23.438], [6.381, 4.853, 22.34], [6.407, 5.84, 18.63], [4.632, 8.691, 21.853], [6.451, 2.036, 19.944], [4.772, 4.402, 18.194], [6.458, 0.546, 18.313], [9.882, 7.328, 19.818], [9.863, 2.013, 20.14], [2.974, 7.318, 19.95], [8.132, 7.439, 23.436], [2.747, 4.659, 16.613], [9.877, 3.479, 23.814], [9.902, 0.551, 18.692], [2.861, 0.608, 18.418], [1.128, 7.44, 23.437], [2.807, 4.59, 20.058], [9.878, 6.287, 23.865], [9.881, 10.101, 22.338], [9.881, 1.036, 23.865], [1.128, 5.968, 22.049], [4.649, 8.49, 19.699], [8.292, 9.719, 18.201], [6.416, 9.809, 20.094], [9.771, 5.836, 18.382], [2.881, 3.482, 23.815], [1.13, 2.186, 23.442], [0.847, 4.427, 16.273], [8.034, 4.527, 18.226], [4.928, 3.407, 13.087], [4.466, 8.212, 11.86], [6.617, 0.328, 16.356], [1.257, 6.794, 18.216], [7.948, 8.881, 15.804], [1.15, 9.695, 18.177], [0.598, 4.184, 18.107], [4.597, 10.42, 15.032], [0.744, 0.916, 12.049], [7.832, 2.596, 15.612], [4.023, 3.111, 16.722], [1.378, 8.038, 15.415], [1.125, 1.059, 14.898]]}, "structure_after_r2SCAN": {"cell_angstrom": [10.5, 10.5, 29.0], "elements": "O Si Si O O Si Si O O Si O O Si O O O O O Si O O O O O O O O O Si O O Si O O O Si Si O O O Si O O O Si O O Si O O Si Si Si O Si O O O O Si O O Si Si Si O Si Si O O O O Hf Hf O Hf Hf O O O Hf Hf O O O O O O O O O O Hf O O O Hf Hf Hf O O O O O O Hf O Hf O O O O O O O O O Hf Hf Hf O O O Hf O O O Hf O O Hf Hf Hf O O Hf O O Hf O O Hf O Hf Ti O Tl O O O Tl O O Tl O Tl Ti Tl Tl", "tags": "100010111110100100110000101010101110111100001000010111000110101000100110121112112212122212122221121221112221121211222221211111121211212222111122111111111111111", "positions_angstrom": [[10.216, 0.066, 9.901], [2.773, 7.508, 6.016], [5.548, 6.995, 6.82], [3.584, 1.217, 7.761], [2.596, 1.497, 10.221], [3.217, 6.475, 8.526], [10.415, 5.046, 10.533], [12.004, 7.381, 16.437], [4.347, 10.094, 9.893], [4.534, 9.745, 11.503], [8.298, 2.52, 9.127], [2.497, 7.604, 7.616], [2.391, 1.31, 11.854], [8.548, 8.969, 5.858], [0.393, 4.509, 6.595], [10.28, 8.958, 12.057], [6.854, 7.806, 7.332], [10.115, 5.268, 8.958], [3.899, 1.071, 9.339], [3.51, 7.39, 14.377], [9.142, 8.653, 8.428], [6.147, 5.694, 6.059], [2.276, 0.732, 5.629], [8.913, 0.657, 7.395], [1.43, 4.512, 10.835], [10.33, 0.14, 5.251], [3.318, 10.508, 12.271], [8.212, 4.478, 7.302], [10.156, 10.477, 11.538], [4.796, 1.503, 5.479], [9.258, 4.029, 11.075], [2.027, 4.667, 6.548], [2.885, 6.579, 10.075], [8.673, 0.309, 12.077], [5.135, 2.088, 9.71], [0.05, 9.358, 8.849], [5.347, 3.684, 9.482], [2.85, 2.61, 12.702], [5.995, 10.382, 11.926], [1.943, 7.706, 12.226], [6.69, 4.342, 6.759], [7.545, 0.778, 5.135], [4.416, 7.71, 5.864], [2.776, 3.269, 6.139], [7.284, 0.61, 11.306], [5.593, 3.934, 7.901], [2.401, 5.958, 5.581], [9.656, 5.201, 7.41], [9.346, 6.672, 6.799], [7.266, 2.237, 11.535], [8.824, 0.057, 5.863], [2.912, 5.18, 10.918], [0.644, 7.82, 11.315], [0.893, 8.314, 9.771], [1.202, 10.078, 5.956], [2.55, 5.073, 8.037], [4.798, 6.534, 8.18], [10.275, 6.454, 11.296], [4.049, 4.292, 10.202], [6.364, 1.635, 5.892], [6.675, 4.294, 10.219], [6.475, 1.238, 7.474], [7.935, 3.301, 10.505], [3.366, 1.736, 6.246], [7.773, 1.135, 8.458], [0.888, 9.844, 7.547], [3.406, 7.283, 12.819], [8.456, 7.984, 7.124], [6.737, 3.186, 5.647], [3.496, 5.663, 12.349], [7.387, 0.205, 9.726], [1.851, 8.677, 5.363], [6.628, 4.636, 19.898], [6.539, 3.698, 23.544], [10.173, 3.262, 18.276], [10.074, 4.68, 19.846], [3.12, 9.856, 19.827], [4.788, 2.55, 23.968], [6.489, 11.369, 18.306], [8.278, 8.81, 20.132], [4.785, 11.615, 22.441], [8.291, 11.614, 22.439], [11.769, 6.106, 20.297], [6.538, 4.951, 21.962], [7.027, 4.53, 15.544], [8.29, 10.241, 23.909], [11.788, 10.24, 23.92], [10.049, 10.203, 21.958], [4.887, 3.026, 16.565], [4.786, 7.802, 23.97], [2.109, 4.799, 15.395], [6.538, 2.226, 22.153], [11.786, 6.36, 22.445], [10.038, 7.479, 22.15], [8.289, 2.549, 23.967], [4.788, 11.346, 20.287], [10.033, 9.936, 19.838], [6.538, 8.948, 23.541], [4.957, 7.346, 18.551], [3.03, 10.202, 21.958], [10.04, 4.953, 21.96], [11.783, 11.322, 20.344], [9.922, 8.534, 18.214], [6.688, 3.407, 18.215], [3.037, 2.23, 22.152], [4.785, 6.362, 22.448], [6.537, 7.476, 22.154], [2.971, 4.653, 19.831], [8.267, 6.094, 20.348], [8.29, 4.99, 23.915], [4.819, 3.582, 19.948], [10.04, 2.229, 22.149], [6.621, 8.484, 18.213], [2.932, 3.19, 18.378], [3.037, 4.951, 21.965], [4.784, 10.242, 23.909], [8.288, 7.801, 23.968], [10.04, 3.696, 23.543], [8.288, 6.363, 22.444], [8.304, 7.349, 18.742], [6.539, 10.201, 21.958], [8.354, 3.56, 20.064], [6.707, 5.932, 18.296], [8.356, 2.093, 18.47], [11.787, 8.847, 19.956], [11.774, 3.52, 20.211], [4.894, 8.83, 20.049], [10.04, 8.948, 23.54], [4.668, 6.124, 16.77], [11.784, 4.988, 23.919], [11.812, 2.056, 18.783], [4.726, 2.098, 18.516], [3.035, 8.95, 23.542], [4.732, 6.1, 20.142], [11.785, 7.797, 23.97], [11.788, 11.61, 22.443], [11.788, 2.545, 23.97], [3.036, 7.477, 22.154], [6.552, 10.012, 19.805], [10.169, 11.233, 18.276], [8.33, 11.335, 20.22], [11.673, 7.362, 18.527], [4.788, 4.991, 23.92], [3.037, 3.696, 23.547], [2.762, 6.059, 16.324], [9.939, 6.035, 18.34], [5.181, 3.636, 13.126], [4.477, 8.191, 11.919], [8.458, 1.944, 16.473], [3.148, 8.283, 18.344], [9.512, 10.259, 15.952], [3.042, 11.22, 18.338], [2.464, 5.704, 18.151], [6.492, 12.148, 15.257], [0.815, 0.924, 12.154], [9.682, 4.246, 15.794], [5.915, 4.581, 16.81], [2.189, 9.377, 15.513], [2.375, 2.395, 15.147]]}, "run_times": ["melt and quench of 2 cells with the learned potential PET-MAD, 64 runs (159 atoms): 1,997 to 5,311 s each on 4 vCPUs (AMD EPYC, Intel Xeon).", "r²SCAN relaxation, 125 runs (159 atoms): 112 to 1,273 s each on 16 vCPUs (AMD EPYC, Intel Xeon).", "HSE06 single point, 4 runs (159 atoms): 459 to 720 s each on 16 vCPUs (AMD EPYC)."]}